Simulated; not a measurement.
{"material": "amorphous Sn₅₇Zn₂₀Ga₁₄Al₉ oxide", "nominal_atomic_percent": {"Al": 3.35, "Ga": 5.21, "O": 62.76, "Sn": 21.23, "Zn": 7.45}, "how_its_cells_were_made": "The learned potential PET-MAD-S 1.6 cooled 6 melts of about 99 atoms (starting temperature 3200 to 3600 K) at 71 to 80 K/ps, with its pressure corrected to DFT's, to 45% of their starting temperature, and then to 300 K in a few ps. VASP, in r²SCAN+rVV10 without spin, then relaxed each glass's atoms and volume at 0 K. Springs kept the hot anions from pairing. So fast a quench leaves more disorder than a real glass has, and the composition may really crystallise or unmix.", "cell": "Number 2 of 6. One cell's values scatter about the glass's.", "atoms_in_the_cell": {"Al": 3, "Ga": 5, "O": 61, "Sn": 21, "Zn": 7}, "structure": {"method": "A learned potential's quench, last relaxed in r²SCAN+rVV10 by our DFT code.", "cubic_cell_side_angstrom": 10.605, "positions_angstrom": {"Al": [[2.84, 2.25, 0.15], [7.11, 7.53, 8.75], [10.05, 3.85, 2.92]], "Ga": [[7.39, 5.12, 10.25], [7.01, 2.65, 2.5], [8.6, 0.28, 6.81], [9.78, 2.71, 10.5], [3.47, 2.01, 2.95]], "O": [[5.12, 7.25, 5.27], [8.89, 4.8, 6.3], [9.54, 10.47, 5.24], [7.63, 6.57, 4.48], [2.7, 0.73, 1.48], [0.71, 6.66, 1.3], [9.6, 0.82, 10.19], [0.56, 9.14, 0.12], [7.21, 9.47, 3.76], [4.64, 8.75, 2.41], [10.25, 8.03, 4.22], [3.91, 10.48, 7.85], [7.28, 1.26, 1.23], [8.21, 5.94, 8.81], [7.3, 7.36, 6.98], [5.0, 1.55, 5.74], [6.47, 3.97, 5.54], [4.64, 3.42, 3.67], [1.63, 10.07, 5.44], [10.37, 3.51, 8.92], [5.61, 8.57, 8.47], [2.2, 7.5, 5.56], [8.51, 2.05, 6.93], [3.15, 6.69, 8.45], [7.0, 0.74, 9.2], [4.5, 1.48, 10.48], [2.03, 8.66, 3.07], [5.03, 0.93, 2.78], [0.03, 0.27, 2.93], [10.13, 2.76, 4.38], [6.16, 9.39, 0.55], [2.47, 1.67, 4.44], [2.88, 4.57, 5.21], [3.64, 8.84, 10.6], [5.96, 4.06, 9.29], [8.9, 9.01, 1.53], [2.65, 3.8, 9.68], [8.1, 3.41, 10.52], [10.26, 7.02, 6.73], [9.88, 9.87, 7.7], [4.3, 9.85, 5.01], [7.37, 1.74, 4.09], [3.36, 2.56, 7.22], [1.67, 9.1, 8.11], [0.01, 5.34, 3.71], [3.12, 6.27, 3.17], [8.24, 3.98, 3.14], [1.22, 4.83, 7.31], [1.66, 1.43, 9.57], [8.37, 8.54, 9.63], [4.74, 5.15, 7.04], [5.73, 6.2, 2.27], [1.03, 1.49, 6.79], [8.44, 6.12, 0.96], [3.73, 5.89, 0.48], [5.88, 3.59, 1.38], [0.24, 6.41, 9.47], [2.99, 3.27, 1.65], [6.14, 6.62, 10.02], [10.6, 3.21, 1.42], [6.93, 10.23, 6.32]], "Sn": [[0.56, 8.7, 6.38], [6.45, 5.87, 6.03], [5.09, 7.51, 0.86], [0.54, 1.1, 4.76], [2.78, 5.9, 6.61], [9.78, 7.5, 0.24], [4.27, 4.79, 2.2], [4.52, 10.41, 1.14], [0.5, 10.41, 9.22], [5.99, 0.32, 4.5], [3.14, 0.68, 6.21], [3.72, 8.12, 4.09], [9.19, 9.57, 3.42], [3.61, 8.63, 8.62], [4.45, 3.49, 5.72], [1.16, 6.86, 3.18], [6.34, 2.38, 10.26], [1.57, 2.97, 8.09], [9.95, 5.38, 7.99], [8.32, 3.13, 5.33], [7.94, 10.25, 0.12]], "Zn": [[7.61, 5.91, 2.68], [6.86, 8.39, 5.37], [5.86, 10.46, 7.95], [4.33, 5.03, 9.25], [1.33, 9.94, 1.76], [9.47, 6.28, 5.07], [1.82, 5.76, 10.44]]}}, "density": {"method": "The volume that VASP's r²SCAN+rVV10 gave after the learned potential's quench.", "known_error": "It was 4% from the measured density (root mean square) in 45 oxide glasses and dense films.", "g_per_cm3": 6.06}, "thermal_conductivity": {"method": "Calculated by the harmonic theory of Allen and Feldman, in r²SCAN+rVV10 without spin, by our plane-wave PAW DFT code. That relaxed the cell's atoms again at its volume, to 0.003 eV/Å, and found its force constants by perturbation theory, at 500 eV and Γ. They were interpolated to 4×4×4 wavevectors, with the long-ranged forces of the Born charges. A mode's diffusivity sums its couplings to the others by the heat flux, and we gave that sum's delta function a Gaussian's standard deviation of 1.2 meV, which is four spacings of the lower half of the modes. The modes have Bose–Einstein statistics, and the structure is frozen at every temperature. Anharmonicity, the long free paths of sound waves, any electrons' heat and a film's interfaces are left out.", "known_error": "It usually reads low, and it failed its check on films. For about 55 bulk oxide glasses at room temperature, it gave a median 0.8 of the measured value, and 0.65 to 1.1 for eight in ten. About a quarter of those were measured as diffusivities, which we multiplied by our own heat capacities. For 19 oxide and nitride films the median was 0.8 too, but that range was 0.5 to 1.6, and it predicted the changes between one laboratory's films no better than assuming none. In–Zn and In–Ga–Zn oxides read 0.45 to 0.75, and no oxide of Hf or Zr could be checked. Other temperatures are nearly unchecked, and the cold values can be much lower still, as Si₃N₄'s was at 100 K.", "at_300_k_w_per_m_k": 0.843, "along_x_y_and_z_at_300_k_w_per_m_k": [0.815, 0.944, 0.77], "by_temperature_w_per_m_k": {"100 K": 0.446, "150 K": 0.601, "200 K": 0.71, "250 K": 0.788, "300 K": 0.843, "400 K": 0.912, "500 K": 0.95, "600 K": 0.973}}, "dielectric_response": {"method": "Perturbation theory in r²SCAN+rVV10 by our DFT code, on a shifted 2×2×2 mesh, with the ions' part from the harmonic modes at Γ. One soft mode can dominate that part in a cell.", "known_error": "These weren't themselves checked against measurements. In 356 oxide cells both constants were a median 2% above those of a method in VASP, whose static constant erred by about 25% against measured oxides. That one was 1.6 to 1.8 times too high for five of nine films with much La or Zr, and only 0.4 to 0.6 of the four highest measured constants, those of Nb₂O₅, SrTa₂O₆, LaLuO₃ and a bismuth borate.", "electronic_dielectric_constant": 4.0, "static_dielectric_constant": 12.9, "mean_born_charges_e": {"Al": 3.02, "Ga": 3.02, "O": -2.03, "Sn": 4.03, "Zn": 2.19}}, "run_times": ["r²SCAN+rVV10 relaxation, perturbation theory with a field and Allen–Feldman sums in our DFT code (97 atoms): 453 s on 16 vCPUs (AMD EPYC)."]}